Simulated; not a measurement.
{"formula": "Sr3Fe3TaSi2O14", "space_group": "P321", "property": "surface energy and band edges", "of": {"face": "(1 0 -1 0)", "termination": "O, with Sr at 0.69 Å beneath it as cut"}, "method": {"name": "r²SCAN+U (U = 2.5 eV on Fe) on a slab", "program": "dft"}, "notes": ["The cut isn't flat, but goes round some atoms.", "The cut breaks 14.0 Sr–O (2.55 to 2.94 Å) and 4.7 Fe–O (1.91 Å) bonds per nm², for the two new faces together.", "With a U, the d or f electrons at a face may have several states, and no other was sought.", "The slab is bare and stoichiometric. A learned potential (PET-OMat) chose its cut and starting positions, from which r²SCAN+U relaxed it.", "The values leave out spin–orbit coupling.", "The remaining notes are on the crystal's structure and ground state.", "In our tests on oxides, the gap in r²SCAN with a U missed measured ones by 0.5 eV on average, and was about as often too wide as too narrow.", "r²SCAN+U can choose the wrong magnetic order, or give one to a crystal that really has none."], "caution": "Some of these results are doubtful; see the notes after them.", "values": {"surface_energy_J_per_m2": null, "ionisation_energy_eV": null, "electron_affinity_eV": null}, "structure": {"cell": {"a": 8.33, "c": 5.141}, "sites": [["Sr", "3e", 0.43, 0, 0], ["Fe", "3f", 0.751, 0, 0.5], ["Ta", "1a", 0, 0, 0], ["Si", "2d", "1/3", "2/3", 0.4606], ["O", "2d", "1/3", "2/3", 0.7718], ["O", "6g", 0.0859, 0.2191, 0.77], ["O", "6g", 0.1671, 0.6922, 0.3288]], "relaxed_in": "r²SCAN+U (U = 2.5 eV on Fe)", "starting_structure": "a calculated one from the Materials Cloud three-dimensional crystals database, as copied in the data set Massive Atomic Diversity", "slab": {"atoms": 46, "thickness_A": 14.4, "surface_cell": {"a": 5.14, "b": 8.33, "gamma": 90.0}}}, "ground_state": {"method": "r²SCAN+U", "program": "dft", "energy_above_hull_meV_per_atom": 10, "magnetic_order": "ferrimagnetic", "kind_of_order_is_decided_in_this_method": false}, "notes_on_the_results": {"notes": ["More than 3.5 Å below the face, neighbouring atoms move 0.5 Å against each other as the slab relaxes, so it may no longer be a piece of this crystal. So its figures are unreliable, and none is given as a value.", "The remaining notes are on the crystal's structure and ground state.", "The magnetic order is undecided, since most of the net moment is that of Fe spins, alone or in chains or layers, on which the other spins' couplings largely cancel, and no order was obtained that differs only in that these alternate.", "A non-collinear magnetic order, of which none was calculated, is likely to be lower.", "In its magnetic order, a distortion shifts atoms by up to 0.01 Å, which is averaged out in the structure that is given."], "on_the_method": {"known_error": "None applies, since it gives no value."}}, "run_times": {"this_property": ["The learned potential PET-OMat, first guess at the structure, which DFT may not use (23 atoms): 10 s on 4 vCPUs (AMD EPYC).", "The learned potential PET-OMat, screening and relaxations of candidate slabs, 4 runs: from 99 s (at most 96 atoms, 1 face) to 8.0 min (at most 96 atoms, 9 faces) on 16 vCPUs, summing to 19 min.", "r²SCAN+U relaxation in a fixed cell, 6 runs (spin-polarised, cell with vacuum): from 88 s (46 atoms, 8 k-points, 7 steps) to 18 min (115 atoms, 20 k-points, 6 steps) on 16 vCPUs (AMD EPYC), summing to 46 min.", "r²SCAN+U relaxation in a fixed cell (115 atoms, 24 k-points, spin-polarised, cell with vacuum, 8 steps): 13 min on 32 vCPUs (AMD EPYC).", "r²SCAN+U single point, 16 runs (spin-polarised): from 17 s (23 atoms, 48 k-points) to 32 min (115 atoms, 42 k-points, cell with vacuum) on 16 vCPUs (AMD EPYC), summing to 2.0 h.", "r²SCAN+U single point (115 atoms, 42 k-points, spin-polarised, cell with vacuum): 10 min on 32 vCPUs (AMD EPYC).", "r²SCAN+U single point with band energies (115 atoms, 42 k-points, bands at 17 k-points, spin-polarised, cell with vacuum): 13 min on 32 vCPUs (AMD EPYC).", "r²SCAN+U single point with band energies (115 atoms, 44 k-points, bands at 22 k-points, spin-polarised, cell with vacuum): 30 min on 16 vCPUs (AMD EPYC).", "r²SCAN+U single point with band energies, 2 runs (23 atoms, bands at 1 k-point, spin-polarised): 32 s (30 k-points) and 36 s (32 k-points) on 4 vCPUs (AMD EPYC).", "HSE06 single point with band energies (23 atoms, 32 k-points, bands at 1 k-point, spin-polarised): 79 s on 16 vCPUs (AMD EPYC).", "HSE06 single point (69 atoms, 8 k-points, spin-polarised, cell with vacuum): 8.9 min on 32 vCPUs (AMD EPYC).", "Together these used 82 vCPU-hours.", "These runs were for 4 cuts of its faces together."]}}